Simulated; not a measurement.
{"material": "Pt on β-Ga₂O₃(100)", "family": "contacts to zinc oxide and gallium oxide", "design": {"semiconductor": "beta-Ga2O3", "face": "(100)", "contact": "Pt"}, "name": "Pt on β-Ga₂O₃(100)", "semiconductor": "beta-Ga2O3", "semiconductor_face": "(100)", "contact": "Pt", "contact_structure": "fcc", "contact_space_group": "Fm-3m", "spin": "none, so any magnetic order is left out", "terminating_element": null, "segregated_element": null, "method": "Periodic cells of alternating semiconductor and contact, each with two interfaces and its own orientation of the contact, which takes the strain. The learned potential PET-MAD chose each cell's endings and arrangement. The DFT code then relaxed all but the semiconductor's middle in r²SCAN (PAW, 480 eV). A barrier joins r²SCAN's Fermi level to the bulk's HSE06 band edges through the electrostatic potential in that middle. It and the interface energy are means of the cell's two interfaces. The interface energy is against the bulk semiconductor and the strained contact, whose strain energy is the learned potential's, at the chemical potentials given, and against the pure element for any added atoms. A relaxation has settled once its forces are under 0.12 eV/Å and the next step promises under 0.03 eV, or once they are under 0.35 eV/Å and two steps have gained under 0.03 eV.", "check_against_measurements": {"summary": "This method failed its comparison with measurements on such contacts. Against published electron barriers of 28 contacts on ZnO and β-Ga₂O₃, it was 0.57 eV off (root mean square), and 0.28 eV too low on average. The difference between two contacts was 0.75 eV off, which is worse than the 0.25 eV of predicting none, as it makes barriers vary with the metal far more than measured ones do. Compounds and interface energies are unchecked. That comparison came before the search was made to favour stoichiometric faces, and a rerun of most of its cases was still worse than predicting none. The calculated gaps of ZnO and β-Ga₂O₃ are only 2.50 and 4.19 eV, against a measured 3.35 (as quoted in Allen's thesis, University of Canterbury, 2008) and 4.88 (as quoted by Mock et al., Physical Review B 96, 245205, 2017), so hole barriers are probably too low. So these values are this method's, and aren't known to be a real contact's.", "properties": {}}, "notes": ["every interface is clean and at 0 K; the search lets the outer 3 to 4 Å of each crystal mix, which for a reactive metal can take up most or all of the contact, as that may be only 11 Å thick", "the search is short and can miss the lowest arrangement, and the barriers have no image lowering or band bending", "the k-mesh is shifted to leave out the zone's centre, so states at a band's very edge aren't sampled; a negative barrier means that the Fermi level lies in the band, and its size is rough"], "caution": "Some of these results are doubtful; see the notes after them.", "electron_barrier_eV": 1.11, "hole_barrier_eV": 3.07, "hse06_band_gap_eV": 4.19, "interface_energy_J_per_m2": 2.19, "values_are": "means over the cells", "cells_without_a_result": 0, "barrier_standard_error_eV": 0.14, "barrier_standard_error_is": "from the 0.27 eV by which such a contact's cells usually scatter", "chemical_potentials_against_the_elements_eV": {"Ga": -2.61, "O": -1.74, "Pt": 0.0}, "cells": [{"contact_face": "(111)", "contact_strains_percent": [4.2, -5.6], "area_angstrom2": 52.9, "formula": "Ga48O72Pt48", "electron_barrier_eV": 1.14, "hole_barrier_eV": 3.04, "interface_energy_J_per_m2": 2.04, "k_mesh": [6, 4, 1], "largest_force_eV_per_angstrom": 0.103, "relaxation_settled": true, "thickest_mixed_layer_angstrom": 0.0, "contact_atoms": 48, "contact_atoms_over_3.6_angstrom_from_the_semiconductors": 32, "structure_from_the_learned_potential": {"lattice_angstrom": [[0.0, 5.808, 0.0], [-9.115, 0.0, 0.0], [-4.85, -1.495, 38.469]], "species": ["Pt", "Pt", "Pt", "Pt", "Pt", "Pt", "Pt", "Pt", "Pt", "Pt", "Pt", "Pt", "Pt", "Pt", "Pt", "Pt", "O", "O", "Ga", "Ga", "O", "O", "O", "O", "Ga", "Ga", "Ga", "Ga", "O", "O", "O", "O", "O", "O", "Ga", "Ga", "Ga", "Ga", "Ga", "Ga", "O", "O", "O", "O", "O", "O", "O", "O", "O", "O", "O", "O", "Ga", "Ga", "Ga", "Ga", "Ga", "Ga", "O", "O", "O", "O", "O", "O", "Ga", "Ga", "Ga", "Ga", "Ga", "Ga", "O", "O", "O", "O", "O", "O", "O", "O", "O", "O", "O", "O", "Ga", "Ga", "Ga", "Ga", "Ga", "Ga", "O", "O", "O", "O", "O", "O", "Ga", "Ga", "Ga", "Ga", "Ga", "Ga", "O", "O", "O", "O", "O", "O", "O", "O", "O", "O", "O", "O", "Ga", "Ga", "Ga", "Ga", "Ga", "Ga", "O", "O", "O", "O", "O", "O", "Ga", "Ga", "Ga", "Ga", "O", "O", "O", "O", "Ga", "Ga", "O", "O", "Pt", "Pt", "Pt", "Pt", "Pt", "Pt", "Pt", "Pt", "Pt", "Pt", "Pt", "Pt", "Pt", "Pt", "Pt", "Pt", "Pt", "Pt", "Pt", "Pt", "Pt", "Pt", "Pt", "Pt", "Pt", "Pt", "Pt", "Pt", "Pt", "Pt", "Pt", "Pt"], "cartesian_positions_angstrom": [[-0.822, 2.924, -15.94], [-0.81, 5.828, -15.934], [-7.643, 1.469, -15.823], [-7.643, 4.377, -15.823], [-5.349, 2.921, -15.676], [-3.078, 4.372, -15.796], [-5.326, 5.825, -15.619], [-3.077, 1.475, -15.794], [-0.168, 1.508, -13.606], [-9.282, 4.347, -13.602], [-7.051, 0.023, -13.49], [-2.399, 5.83, -13.552], [-6.976, 2.928, -13.473], [-2.461, 2.932, -13.51], [-4.718, 4.452, -13.311], [-4.716, 1.41, -13.315], [-4.572, 1.637, -11.082], [-4.572, 4.224, -11.061], [-6.139, 2.931, -10.822], [-2.979, 2.931, -10.873], [-1.474, 1.645, -10.933], [-7.625, 1.649, -10.895], [-1.478, 4.22, -10.904], [-7.623, 4.218, -10.866], [-9.11, 2.933, -10.721], [-4.558, 0.032, -10.078], [-1.508, 0.035, -10.016], [-7.602, 0.036, -9.986], [-3.063, 0.053, -9.031], [-6.043, 0.054, -9.014], [-9.121, 0.062, -8.96], [-3.056, 2.906, -8.936], [-6.058, 2.906, -8.904], [-9.117, 2.907, -8.822], [-4.549, 2.934, -7.85], [-7.574, 2.93, -7.83], [-1.55, 2.931, -7.843], [-3.046, 5.756, -7.045], [-6.065, 5.752, -7.04], [-0.004, 5.737, -7.032], [-7.578, 4.548, -6.982], [-1.541, 4.544, -6.984], [-4.552, 4.54, -6.978], [-4.552, 1.346, -6.886], [-1.543, 1.341, -6.883], [-7.576, 1.338, -6.88], [-3.041, 0.156, -5.052], [-0.002, 0.153, -5.06], [-6.071, 0.155, -5.053], [-3.038, 2.77, -4.931], [0.0, 2.77, -4.931], [-6.076, 2.77, -4.931], [-1.519, 1.561, -4.864], [-7.596, 1.561, -4.864], [-4.557, 1.561, -4.864], [-3.038, 4.38, -4.054], [0.0, 4.38, -4.054], [-6.076, 4.38, -4.054], [-1.519, 4.423, -3.02], [-7.596, 4.423, -3.02], [-4.557, 4.423, -3.02], [-1.519, 1.426, -2.931], [-7.596, 1.426, -2.931], [-4.557, 1.426, -2.931], [0.0, 1.469, -1.897], [-6.076, 1.469, -1.897], [-3.038, 1.469, -1.897], [-1.519, 4.288, -1.087], [-7.596, 4.288, -1.087], [-4.557, 4.288, -1.087], [0.0, 3.079, -1.02], [-6.076, 3.079, -1.02], [-3.038, 3.079, -1.02], [0.0, 5.69, -0.913], [-6.076, 5.69, -0.913], [-3.038, 5.69, -0.913], [-1.519, 4.504, 0.913], [-7.596, 4.504, 0.913], [-4.557, 4.504, 0.913], [-1.519, 1.308, 1.02], [-7.596, 1.308, 1.02], [-4.557, 1.308, 1.02], [0.0, 0.099, 1.087], [-6.076, 0.099, 1.087], [-3.038, 0.099, 1.087], [-1.519, 2.918, 1.897], [-7.596, 2.918, 1.897], [-4.557, 2.918, 1.897], [0.0, 2.961, 2.931], [-6.076, 2.961, 2.931], [-3.038, 2.961, 2.931], [0.0, 5.772, 3.02], [-6.076, 5.772, 3.02], [-3.038, 5.772, 3.02], [-7.596, 0.006, 4.054], [-4.557, 0.006, 4.054], [-1.519, 0.006, 4.054], [0.0, 2.826, 4.864], [-6.076, 2.826, 4.864], [-3.038, 2.826, 4.864], [-7.596, 1.616, 4.931], [-4.557, 1.616, 4.931], [-1.519, 1.616, 4.931], [-7.592, 4.23, 5.052], [-4.562, 4.231, 5.053], [-1.517, 4.234, 5.061], [-3.057, 3.049, 6.88], [-9.09, 3.045, 6.884], [-6.08, 3.04, 6.887], [-6.081, 5.654, 6.98], [-3.055, 5.646, 6.983], [-9.093, 5.65, 6.986], [-1.516, 4.458, 7.032], [-4.569, 4.443, 7.04], [-7.588, 4.438, 7.045], [-3.058, 1.457, 7.83], [-9.082, 1.456, 7.843], [-6.082, 1.452, 7.851], [-1.515, 1.48, 8.821], [-4.574, 1.48, 8.904], [-7.576, 1.48, 8.935], [-1.511, 4.323, 8.961], [-4.588, 4.329, 9.014], [-7.569, 4.329, 9.031], [-3.029, 4.351, 9.99], [-0.009, 4.351, 10.018], [-6.073, 4.351, 10.08], [-1.523, 1.455, 10.719], [-3.007, 0.169, 10.869], [-0.04, 0.166, 10.906], [-3.009, 2.736, 10.896], [-0.042, 2.74, 10.932], [-4.495, 1.453, 10.822], [-7.655, 1.453, 10.871], [-6.061, 0.157, 11.064], [-6.064, 2.742, 11.079], [-5.928, 2.954, 13.314], [-5.929, 5.719, 13.313], [-8.188, 1.43, 13.516], [-3.672, 1.428, 13.478], [-8.249, 4.336, 13.559], [-3.595, 4.336, 13.493], [-1.367, 0.01, 13.614], [-1.367, 2.848, 13.616], [-7.591, 2.876, 15.8], [-5.342, 4.332, 15.618], [-7.59, -0.024, 15.8], [-5.32, 1.429, 15.675], [-3.027, -0.028, 15.826], [-3.026, 2.88, 15.827], [-0.743, 4.33, 15.939], [-0.732, 1.425, 15.946], [-2.41, 1.423, 18.134], [-2.392, 4.328, 18.152], [-9.226, -0.023, 18.205], [-6.947, 1.424, 18.016], [-9.227, 2.87, 18.204], [-6.951, 4.329, 18.031], [-4.676, -0.035, 17.988], [-4.676, 2.885, 17.987], [-1.743, -0.036, 20.481], [-1.742, 2.883, 20.48], [-8.581, 4.329, 20.447], [-6.305, -0.02, 20.271], [-8.585, 1.425, 20.46], [-6.305, 2.872, 20.272], [-4.027, 4.328, 20.319], [-4.008, 1.425, 20.336]]}, "structure_relaxed_in_r2scan": {"lattice_angstrom": [[0.0, 5.808, 0.0], [-9.115, 0.0, 0.0], [-4.916, -1.501, 38.328]], "species": ["Pt", "Pt", "Pt", "Pt", "Pt", "Pt", "Pt", "Pt", "Pt", "Pt", "Pt", "Pt", "Pt", "Pt", "Pt", "Pt", "O", "O", "Ga", "Ga", "O", "O", "O", "O", "Ga", "Ga", "Ga", "Ga", "O", "O", "O", "O", "O", "O", "Ga", "Ga", "Ga", "Ga", "Ga", "Ga", "O", "O", "O", "O", "O", "O", "O", "O", "O", "O", "O", "O", "Ga", "Ga", "Ga", "Ga", "Ga", "Ga", "O", "O", "O", "O", "O", "O", "Ga", "Ga", "Ga", "Ga", "Ga", "Ga", "O", "O", "O", "O", "O", "O", "O", "O", "O", "O", "O", "O", "Ga", "Ga", "Ga", "Ga", "Ga", "Ga", "O", "O", "O", "O", "O", "O", "Ga", "Ga", "Ga", "Ga", "Ga", "Ga", "O", "O", "O", "O", "O", "O", "O", "O", "O", "O", "O", "O", "Ga", "Ga", "Ga", "Ga", "Ga", "Ga", "O", "O", "O", "O", "O", "O", "Ga", "Ga", "Ga", "Ga", "O", "O", "O", "O", "Ga", "Ga", "O", "O", "Pt", "Pt", "Pt", "Pt", "Pt", "Pt", "Pt", "Pt", "Pt", "Pt", "Pt", "Pt", "Pt", "Pt", "Pt", "Pt", "Pt", "Pt", "Pt", "Pt", "Pt", "Pt", "Pt", "Pt", "Pt", "Pt", "Pt", "Pt", "Pt", "Pt", "Pt", "Pt"], "cartesian_positions_angstrom": [[-0.759, 2.931, -15.919], [-0.724, 5.834, -15.867], [-7.578, 1.484, -15.824], [-7.577, 4.379, -15.828], [-5.297, 2.931, -15.677], [-3.008, 4.376, -15.783], [-5.271, 5.835, -15.632], [-3.007, 1.484, -15.776], [-0.121, 1.581, -13.617], [-9.232, 4.279, -13.611], [-7.06, 0.026, -13.554], [-2.321, 5.83, -13.593], [-6.875, 2.933, -13.466], [-2.442, 2.939, -13.491], [-4.672, 4.482, -13.359], [-4.666, 1.385, -13.356], [-4.578, 1.636, -11.081], [-4.577, 4.229, -11.06], [-6.151, 2.934, -10.851], [-2.984, 2.934, -10.88], [-1.486, 1.651, -10.877], [-7.643, 1.653, -10.867], [-1.488, 4.218, -10.851], [-7.642, 4.217, -10.841], [-9.124, 2.934, -10.697], [-4.568, 0.034, -10.078], [-1.518, 0.037, -9.986], [-7.613, 0.037, -9.98], [-3.08, 0.052, -9.008], [-6.051, 0.052, -9.002], [-9.124, 0.059, -8.935], [-3.068, 2.908, -8.922], [-6.065, 2.908, -8.906], [-9.123, 2.908, -8.795], [-4.562, 2.937, -7.856], [-7.572, 2.933, -7.832], [-1.563, 2.932, -7.841], [-3.055, 5.756, -7.042], [-6.071, 5.754, -7.04], [-0.007, 5.734, -7.025], [-7.58, 4.546, -6.961], [-1.549, 4.544, -6.966], [-4.562, 4.539, -6.964], [-4.56, 1.347, -6.876], [-1.548, 1.34, -6.87], [-7.577, 1.338, -6.867], [-3.046, 0.162, -5.035], [-0.004, 0.159, -5.044], [-6.074, 0.162, -5.035], [-3.038, 2.77, -4.931], [0.0, 2.77, -4.931], [-6.076, 2.77, -4.931], [-1.519, 1.561, -4.864], [-7.596, 1.561, -4.864], [-4.557, 1.561, -4.864], [-3.038, 4.38, -4.054], [0.0, 4.38, -4.054], [-6.076, 4.38, -4.054], [-1.519, 4.423, -3.02], [-7.596, 4.423, -3.02], [-4.557, 4.423, -3.02], [-1.519, 1.426, -2.931], [-7.596, 1.426, -2.931], [-4.557, 1.426, -2.931], [0.0, 1.469, -1.897], [-6.076, 1.469, -1.897], [-3.038, 1.469, -1.897], [-1.519, 4.288, -1.087], [-7.596, 4.288, -1.087], [-4.557, 4.288, -1.087], [0.0, 3.079, -1.02], [-6.076, 3.079, -1.02], [-3.038, 3.079, -1.02], [0.0, 5.69, -0.913], [-6.076, 5.69, -0.913], [-3.038, 5.69, -0.913], [-1.519, 4.504, 0.913], [-7.596, 4.504, 0.913], [-4.557, 4.504, 0.913], [-1.519, 1.308, 1.02], [-7.596, 1.308, 1.02], [-4.557, 1.308, 1.02], [0.0, 0.099, 1.087], [-6.076, 0.099, 1.087], [-3.038, 0.099, 1.087], [-1.519, 2.918, 1.897], [-7.596, 2.918, 1.897], [-4.557, 2.918, 1.897], [0.0, 2.961, 2.931], [-6.076, 2.961, 2.931], [-3.038, 2.961, 2.931], [0.0, 5.772, 3.02], [-6.076, 5.772, 3.02], [-3.038, 5.772, 3.02], [-7.596, 0.006, 4.054], [-4.557, 0.006, 4.054], [-1.519, 0.006, 4.054], [0.0, 2.826, 4.864], [-6.076, 2.826, 4.864], [-3.038, 2.826, 4.864], [-7.596, 1.616, 4.931], [-4.557, 1.616, 4.931], [-1.519, 1.616, 4.931], [-7.588, 4.225, 5.036], [-4.56, 4.225, 5.036], [-1.515, 4.228, 5.045], [-3.057, 3.048, 6.869], [-9.086, 3.047, 6.871], [-6.074, 3.039, 6.877], [-6.072, 5.655, 6.966], [-3.054, 5.648, 6.965], [-9.085, 5.65, 6.968], [-1.512, 4.46, 7.027], [-4.564, 4.44, 7.042], [-7.58, 4.438, 7.044], [-3.063, 1.454, 7.835], [-9.072, 1.454, 7.843], [-6.073, 1.449, 7.859], [-1.512, 1.479, 8.798], [-4.57, 1.477, 8.91], [-7.567, 1.477, 8.924], [-1.51, 4.328, 8.938], [-4.583, 4.333, 9.005], [-7.555, 4.334, 9.011], [-3.021, 4.35, 9.983], [-0.002, 4.35, 9.989], [-6.067, 4.35, 10.082], [-1.511, 1.454, 10.7], [-2.991, 0.17, 10.844], [-0.033, 0.169, 10.854], [-2.993, 2.734, 10.872], [-0.032, 2.736, 10.881], [-4.483, 1.45, 10.856], [-7.65, 1.45, 10.882], [-6.059, 0.153, 11.066], [-6.058, 2.746, 11.084], [-5.97, 2.986, 13.363], [-5.974, 5.698, 13.367], [-8.2, 1.434, 13.498], [-3.767, 1.428, 13.472], [-8.32, 4.339, 13.6], [-3.581, 4.344, 13.563], [-1.406, 0.085, 13.62], [-1.408, 2.783, 13.622], [-7.632, 2.877, 15.785], [-5.369, 4.336, 15.641], [-7.632, -0.014, 15.787], [-5.342, 1.433, 15.686], [-3.063, -0.016, 15.837], [-3.063, 2.878, 15.831], [-0.801, 4.336, 15.874], [-0.766, 1.432, 15.926], [-2.434, 1.43, 18.079], [-2.393, 4.334, 18.096], [-9.237, -0.02, 18.134], [-6.974, 1.43, 17.975], [-9.235, 2.882, 18.133], [-6.95, 4.334, 17.994], [-4.701, -0.028, 17.975], [-4.699, 2.889, 17.97], [-1.741, -0.029, 20.366], [-1.739, 2.888, 20.361], [-8.606, 4.334, 20.341], [-6.32, -0.021, 20.202], [-8.582, 1.429, 20.36], [-6.318, 2.881, 20.2], [-4.048, 4.334, 20.24], [-4.007, 1.43, 20.256]]}}, {"contact_face": "(100)", "contact_strains_percent": [2.8, -1.7], "area_angstrom2": 70.6, "formula": "Ga64O96Pt63", "electron_barrier_eV": 1.07, "hole_barrier_eV": 3.11, "interface_energy_J_per_m2": 2.32, "k_mesh": [4, 4, 1], "largest_force_eV_per_angstrom": 0.045, "relaxation_settled": true, "thickest_mixed_layer_angstrom": 0.0, "contact_atoms": 63, "contact_atoms_over_3.6_angstrom_from_the_semiconductors": 45, "structure_from_the_learned_potential": {"lattice_angstrom": [[6.077, 5.808, 0.0], [-6.077, 5.808, 0.0], [2.569, 0.479, 38.405]], "species": ["Pt", "Pt", "Pt", "Pt", "Pt", "Pt", "Pt", "Pt", "Pt", "Pt", "Pt", "Pt", "Pt", "Pt", "Pt", "Pt", "Pt", "Pt", "O", "O", "O", "O", "Ga", "Ga", "Ga", "O", "O", "O", "O", "Ga", "Ga", "Ga", "Ga", "Ga", "O", "O", "O", "O", "O", "O", "O", "O", "Ga", "Ga", "Ga", "Ga", "Ga", "Ga", "Ga", "Ga", "O", "O", "O", "O", "O", "O", "O", "O", "O", "O", "O", "O", "O", "O", "O", "O", "Ga", "Ga", "Ga", "Ga", "Ga", "Ga", "Ga", "Ga", "O", "O", "O", "O", "O", "O", "O", "O", "Ga", "Ga", "Ga", "Ga", "Ga", "Ga", "Ga", "Ga", "O", "O", "O", "O", "O", "O", "O", "O", "O", "O", "O", "O", "O", "O", "O", "O", "Ga", "Ga", "Ga", "Ga", "Ga", "Ga", "Ga", "Ga", "O", "O", "O", "O", "O", "O", "O", "O", "Ga", "Ga", "Ga", "Ga", "Ga", "Ga", "Ga", "Ga", "O", "O", "O", "O", "O", "O", "O", "O", "O", "O", "O", "O", "O", "O", "O", "O", "Ga", "Ga", "Ga", "Ga", "Ga", "Ga", "Ga", "Ga", "O", "O", "O", "O", "O", "O", "O", "O", "Ga", "Ga", "Ga", "Ga", "Ga", "O", "O", "O", "O", "Ga", "Ga", "Ga", "O", "O", "O", "O", "Pt", "Pt", "Pt", "Pt", "Pt", "Pt", "Pt", "Pt", "Pt", "Pt", "Pt", "Pt", "Pt", "Pt", "Pt", "Pt", "Pt", "Pt", "Pt", "Pt", "Pt", "Pt", "Pt", "Pt", "Pt", "Pt", "Pt", "Pt", "Pt", "Pt", "Pt", "Pt", "Pt", "Pt", "Pt", "Pt", "Pt", "Pt", "Pt", "Pt", "Pt", "Pt", "Pt", "Pt", "Pt"], "cartesian_positions_angstrom": [[3.032, 2.92, -15.313], [-1.019, 2.921, -15.301], [1.006, 8.73, -15.302], [-3.044, 4.888, -15.309], [3.032, 6.762, -15.305], [0.991, 0.922, -15.2], [0.992, 4.914, -15.201], [-1.003, 6.731, -15.2], [5.069, 4.914, -15.2], [-3.04, 2.925, -13.475], [-0.893, 8.731, -13.39], [0.889, 2.922, -13.39], [-3.039, 6.86, -13.361], [3.038, 4.784, -13.354], [1.086, 6.74, -13.187], [4.994, 6.737, -13.184], [-4.995, 4.916, -13.181], [-1.079, 4.918, -13.182], [-1.442, 1.596, -11.063], [1.442, 7.404, -11.06], [-1.441, 4.26, -11.048], [1.442, 10.068, -11.045], [-3.041, 2.926, -10.975], [0.072, 2.929, -10.835], [-0.073, 8.737, -10.833], [-1.575, 7.464, -10.89], [1.578, 1.656, -10.889], [-1.574, 10.012, -10.848], [1.576, 4.204, -10.85], [3.038, 2.929, -10.654], [-1.515, 5.84, -10.022], [-4.557, 5.841, -10.02], [4.562, 5.838, -10.011], [1.519, 5.838, -10.01], [-3.038, 2.916, -9.033], [-3.036, 5.786, -9.005], [3.041, 5.94, -8.995], [0.005, 0.057, -8.991], [-0.002, 5.864, -8.991], [0.016, 8.712, -8.907], [-0.016, 2.905, -8.909], [3.038, 2.889, -8.772], [1.552, 8.734, -7.894], [-1.551, 2.926, -7.894], [1.48, 2.931, -7.81], [-1.48, 8.739, -7.809], [-3.038, 5.736, -7.038], [3.038, 5.759, -7.037], [-0.008, 5.746, -7.035], [0.008, 11.554, -7.035], [-1.528, 4.524, -7.0], [-4.546, 4.524, -7.0], [1.511, 4.557, -6.981], [4.567, 4.557, -6.98], [1.534, 7.165, -6.898], [4.544, 7.165, -6.898], [-4.57, 7.135, -6.879], [-1.506, 7.135, -6.878], [-3.038, 5.96, -5.06], [-0.002, 0.154, -5.058], [0.003, 5.962, -5.058], [3.039, 5.963, -5.057], [-3.038, 8.578, -4.931], [0.0, 2.77, -4.931], [0.0, 8.578, -4.931], [3.038, 8.578, -4.931], [-1.519, 7.369, -4.864], [1.519, 1.561, -4.864], [1.519, 7.369, -4.864], [-1.519, 1.561, -4.864], [-3.038, 4.38, -4.054], [0.0, 10.188, -4.054], [0.0, 4.38, -4.054], [3.038, 4.38, -4.054], [-1.519, 4.423, -3.02], [-4.557, 4.423, -3.02], [1.519, 4.423, -3.02], [4.557, 4.423, -3.02], [-1.519, 7.234, -2.931], [-4.557, 7.234, -2.931], [1.519, 7.234, -2.931], [4.557, 7.234, -2.931], [0.0, 7.276, -1.897], [-3.038, 7.276, -1.897], [3.038, 7.276, -1.897], [0.0, 1.469, -1.897], [-1.519, 4.288, -1.087], [1.519, 10.096, -1.087], [1.519, 4.288, -1.087], [-1.519, 10.096, -1.087], [0.0, 3.079, -1.02], [-3.038, 3.079, -1.02], [3.038, 3.079, -1.02], [0.0, 8.886, -1.02], [0.0, 5.69, -0.913], [-3.038, 5.69, -0.913], [3.038, 5.69, -0.913], [0.0, 11.498, -0.913], [-1.519, 4.504, 0.913], [-4.557, 4.504, 0.913], [1.519, 4.504, 0.913], [4.557, 4.504, 0.913], [-1.519, 7.116, 1.02], [-4.557, 7.116, 1.02], [1.519, 7.116, 1.02], [4.557, 7.116, 1.02], [0.0, 5.907, 1.087], [-3.038, 5.907, 1.087], [3.038, 5.907, 1.087], [0.0, 0.099, 1.087], [-1.519, 2.918, 1.897], [1.519, 8.726, 1.897], [1.519, 2.918, 1.897], [-1.519, 8.726, 1.897], [0.0, 2.961, 2.931], [-3.038, 2.961, 2.931], [3.038, 2.961, 2.931], [0.0, 8.769, 2.931], [0.0, 5.772, 3.02], [-3.038, 5.772, 3.02], [3.038, 5.772, 3.02], [0.0, 11.58, 3.02], [1.519, 5.814, 4.054], [-1.519, 5.814, 4.054], [4.557, 5.814, 4.054], [-4.557, 5.814, 4.054], [0.0, 2.826, 4.864], [3.038, 8.634, 4.864], [-3.038, 8.634, 4.864], [0.0, 8.634, 4.864], [1.519, 1.616, 4.931], [-1.519, 1.616, 4.931], [-1.519, 7.424, 4.931], [1.519, 7.424, 4.931], [1.519, 4.231, 5.058], [-1.517, 4.233, 5.059], [-1.522, 10.041, 5.059], [1.519, 10.043, 5.061], [-0.013, 8.869, 6.879], [-3.026, 3.061, 6.878], [0.015, 3.029, 6.899], [3.024, 3.03, 6.899], [3.046, 5.639, 6.982], [-0.01, 5.639, 6.983], [0.009, 11.479, 7.003], [-3.05, 5.671, 7.002], [4.563, 4.45, 7.035], [-1.528, 4.45, 7.035], [1.518, 4.437, 7.036], [-4.559, 4.46, 7.038], [3.078, 7.266, 7.81], [-0.038, 7.266, 7.811], [-3.07, 7.27, 7.894], [0.034, 1.462, 7.895], [1.52, 7.306, 8.772], [-1.503, 1.484, 8.908], [-1.535, 7.292, 8.907], [-1.522, 4.325, 8.991], [-1.517, 10.135, 8.991], [1.519, 4.25, 8.996], [-4.557, 4.407, 9.004], [-4.557, 7.283, 9.035], [-0.002, 4.355, 10.012], [3.04, 4.356, 10.012], [-0.002, 10.16, 10.02], [-3.036, 4.351, 10.022], [1.518, 7.264, 10.655], [0.057, 5.989, 10.849], [2.982, 5.988, 10.851], [0.057, 8.537, 10.887], [2.979, 8.536, 10.889], [-1.446, 7.264, 10.833], [4.483, 7.264, 10.833], [-4.559, 7.263, 10.978], [-0.078, 0.126, 11.044], [-2.959, 5.932, 11.045], [-0.079, 2.787, 11.061], [-2.959, 8.594, 11.062], [-0.431, 3.463, 13.173], [3.47, 3.464, 13.175], [-2.597, 5.28, 13.179], [-0.436, 11.088, 13.179], [1.52, 5.412, 13.35], [1.522, 9.143, 13.36], [-0.626, 7.27, 13.387], [3.665, 7.268, 13.39], [-4.556, 7.266, 13.477], [3.564, 5.27, 15.194], [-0.518, 5.271, 15.192], [-2.515, 3.453, 15.199], [-0.516, 9.262, 15.198], [1.522, 3.428, 15.303], [-4.555, 5.3, 15.308], [-0.503, 1.46, 15.298], [-2.528, 7.268, 15.301], [1.52, 7.268, 15.311], [1.525, 5.344, 17.233], [-2.511, 9.219, 17.233], [-0.51, 7.268, 17.212], [-0.51, 3.41, 17.234], [-4.552, 7.271, 17.223], [-2.51, 5.311, 17.234], [3.565, 7.269, 17.207], [-0.51, 11.122, 17.24], [1.526, 9.185, 17.238], [1.536, 3.395, 19.203], [-2.516, 7.266, 19.186], [-0.492, 5.329, 19.215], [-0.493, 1.46, 19.201], [-4.542, 5.335, 19.189], [-2.518, 3.396, 19.219], [3.56, 5.332, 19.202], [-0.492, 9.205, 19.222], [1.535, 7.265, 19.182], [-4.524, 7.254, 21.17], [-2.523, 5.352, 21.171], [-0.481, 3.394, 21.181], [-0.482, 11.128, 21.171], [1.554, 9.202, 21.191], [3.556, 7.253, 21.172], [-2.52, 9.2, 21.195], [-0.483, 7.286, 21.168], [1.554, 5.349, 21.164]]}, "structure_relaxed_in_r2scan": {"lattice_angstrom": [[6.077, 5.808, 0.0], [-6.077, 5.808, 0.0], [2.559, 0.421, 38.447]], "species": ["Pt", "Pt", "Pt", "Pt", "Pt", "Pt", "Pt", "Pt", "Pt", "Pt", "Pt", "Pt", "Pt", "Pt", "Pt", "Pt", "Pt", "Pt", "O", "O", "O", "O", "Ga", "Ga", "Ga", "O", "O", "O", "O", "Ga", "Ga", "Ga", "Ga", "Ga", "O", "O", "O", "O", "O", "O", "O", "O", "Ga", "Ga", "Ga", "Ga", "Ga", "Ga", "Ga", "Ga", "O", "O", "O", "O", "O", "O", "O", "O", "O", "O", "O", "O", "O", "O", "O", "O", "Ga", "Ga", "Ga", "Ga", "Ga", "Ga", "Ga", "Ga", "O", "O", "O", "O", "O", "O", "O", "O", "Ga", "Ga", "Ga", "Ga", "Ga", "Ga", "Ga", "Ga", "O", "O", "O", "O", "O", "O", "O", "O", "O", "O", "O", "O", "O", "O", "O", "O", "Ga", "Ga", "Ga", "Ga", "Ga", "Ga", "Ga", "Ga", "O", "O", "O", "O", "O", "O", "O", "O", "Ga", "Ga", "Ga", "Ga", "Ga", "Ga", "Ga", "Ga", "O", "O", "O", "O", "O", "O", "O", "O", "O", "O", "O", "O", "O", "O", "O", "O", "Ga", "Ga", "Ga", "Ga", "Ga", "Ga", "Ga", "Ga", "O", "O", "O", "O", "O", "O", "O", "O", "Ga", "Ga", "Ga", "Ga", "Ga", "O", "O", "O", "O", "Ga", "Ga", "Ga", "O", "O", "O", "O", "Pt", "Pt", "Pt", "Pt", "Pt", "Pt", "Pt", "Pt", "Pt", "Pt", "Pt", "Pt", "Pt", "Pt", "Pt", "Pt", "Pt", "Pt", "Pt", "Pt", "Pt", "Pt", "Pt", "Pt", "Pt", "Pt", "Pt", "Pt", "Pt", "Pt", "Pt", "Pt", "Pt", "Pt", "Pt", "Pt", "Pt", "Pt", "Pt", "Pt", "Pt", "Pt", "Pt", "Pt", "Pt"], "cartesian_positions_angstrom": [[3.023, 2.949, -15.364], [-1.033, 2.964, -15.346], [0.996, 8.751, -15.354], [-3.059, 4.938, -15.363], [3.034, 6.786, -15.353], [0.95, 0.995, -15.286], [0.968, 4.938, -15.282], [-0.998, 6.792, -15.267], [5.08, 4.924, -15.277], [-3.058, 2.958, -13.503], [-0.932, 8.758, -13.398], [0.895, 2.961, -13.405], [-3.073, 6.889, -13.424], [3.022, 4.824, -13.433], [1.079, 6.784, -13.257], [4.969, 6.798, -13.246], [-5.026, 4.919, -13.306], [-1.106, 4.936, -13.282], [-1.448, 1.602, -11.037], [1.446, 7.414, -11.032], [-1.452, 4.247, -11.0], [1.452, 10.051, -10.99], [-3.043, 2.947, -10.974], [0.071, 2.935, -10.842], [-0.069, 8.744, -10.834], [-1.572, 7.465, -10.852], [1.575, 1.655, -10.855], [-1.575, 10.013, -10.821], [1.577, 4.205, -10.824], [3.039, 2.927, -10.644], [-1.516, 5.834, -10.007], [-4.56, 5.832, -10.007], [4.56, 5.845, -10.003], [1.517, 5.846, -10.004], [-3.035, 2.905, -8.996], [-3.038, 5.8, -8.976], [3.038, 5.924, -8.974], [0.0, 0.056, -8.968], [0.0, 5.86, -8.97], [0.014, 8.71, -8.883], [-0.011, 2.903, -8.889], [3.039, 2.897, -8.751], [1.551, 8.736, -7.89], [-1.546, 2.927, -7.891], [1.48, 2.934, -7.806], [-1.479, 8.743, -7.804], [-3.036, 5.733, -7.035], [3.039, 5.757, -7.035], [-0.005, 5.744, -7.033], [0.008, 11.553, -7.033], [-1.525, 4.521, -6.975], [-4.547, 4.523, -6.976], [1.512, 4.553, -6.949], [4.567, 4.554, -6.949], [1.531, 7.163, -6.876], [4.548, 7.164, -6.876], [-4.568, 7.136, -6.858], [-1.505, 7.136, -6.858], [-3.038, 5.966, -5.039], [-0.001, 0.16, -5.035], [0.003, 5.968, -5.036], [3.039, 5.969, -5.036], [-3.038, 8.578, -4.931], [0.0, 2.77, -4.931], [0.0, 8.578, -4.931], [3.038, 8.578, -4.931], [-1.519, 7.369, -4.864], [1.519, 1.561, -4.864], [1.519, 7.369, -4.864], [-1.519, 1.561, -4.864], [-3.038, 4.38, -4.054], [0.0, 10.188, -4.054], [0.0, 4.38, -4.054], [3.038, 4.38, -4.054], [-1.519, 4.423, -3.02], [-4.557, 4.423, -3.02], [1.519, 4.423, -3.02], [4.557, 4.423, -3.02], [-1.519, 7.234, -2.931], [-4.557, 7.234, -2.931], [1.519, 7.234, -2.931], [4.557, 7.234, -2.931], [0.0, 7.276, -1.897], [-3.038, 7.276, -1.897], [3.038, 7.276, -1.897], [0.0, 1.469, -1.897], [-1.519, 4.288, -1.087], [1.519, 10.096, -1.087], [1.519, 4.288, -1.087], [-1.519, 10.096, -1.087], [0.0, 3.079, -1.02], [-3.038, 3.079, -1.02], [3.038, 3.079, -1.02], [0.0, 8.886, -1.02], [0.0, 5.69, -0.913], [-3.038, 5.69, -0.913], [3.038, 5.69, -0.913], [0.0, 11.498, -0.913], [-1.519, 4.504, 0.913], [-4.557, 4.504, 0.913], [1.519, 4.504, 0.913], [4.557, 4.504, 0.913], [-1.519, 7.116, 1.02], [-4.557, 7.116, 1.02], [1.519, 7.116, 1.02], [4.557, 7.116, 1.02], [0.0, 5.907, 1.087], [-3.038, 5.907, 1.087], [3.038, 5.907, 1.087], [0.0, 0.099, 1.087], [-1.519, 2.918, 1.897], [1.519, 8.726, 1.897], [1.519, 2.918, 1.897], [-1.519, 8.726, 1.897], [0.0, 2.961, 2.931], [-3.038, 2.961, 2.931], [3.038, 2.961, 2.931], [0.0, 8.769, 2.931], [0.0, 5.772, 3.02], [-3.038, 5.772, 3.02], [3.038, 5.772, 3.02], [0.0, 11.58, 3.02], [1.519, 5.814, 4.054], [-1.519, 5.814, 4.054], [4.557, 5.814, 4.054], [-4.557, 5.814, 4.054], [0.0, 2.826, 4.864], [3.038, 8.634, 4.864], [-3.038, 8.634, 4.864], [0.0, 8.634, 4.864], [1.519, 1.616, 4.931], [-1.519, 1.616, 4.931], [-1.519, 7.424, 4.931], [1.519, 7.424, 4.931], [1.519, 4.226, 5.036], [-1.518, 4.227, 5.036], [-1.522, 10.035, 5.036], [1.518, 10.037, 5.039], [-0.012, 8.87, 6.857], [-3.026, 3.058, 6.858], [0.008, 3.033, 6.876], [3.025, 3.035, 6.875], [3.045, 5.642, 6.949], [-0.01, 5.643, 6.949], [0.007, 11.482, 6.974], [-3.048, 5.676, 6.974], [4.563, 4.452, 7.032], [-1.528, 4.452, 7.032], [1.517, 4.44, 7.034], [-4.558, 4.463, 7.034], [3.078, 7.261, 7.806], [-0.04, 7.263, 7.803], [-3.071, 7.27, 7.889], [0.027, 1.461, 7.89], [1.518, 7.3, 8.75], [-1.507, 1.485, 8.889], [-1.533, 7.296, 8.882], [-1.52, 4.333, 8.967], [-1.52, 10.145, 8.968], [1.518, 4.273, 8.972], [-4.56, 4.397, 8.976], [-4.56, 7.293, 8.996], [-0.004, 4.353, 10.001], [3.039, 4.352, 10.002], [-0.004, 10.172, 10.007], [-3.037, 4.365, 10.006], [1.517, 7.27, 10.643], [0.054, 5.993, 10.818], [2.978, 5.992, 10.822], [0.052, 8.54, 10.85], [2.981, 8.543, 10.854], [-1.452, 7.262, 10.833], [4.484, 7.263, 10.842], [-4.553, 7.252, 10.972], [-0.068, 0.143, 11.0], [-2.972, 5.955, 10.989], [-0.072, 2.788, 11.035], [-2.966, 8.592, 11.03], [-0.411, 3.408, 13.241], [3.479, 3.421, 13.253], [-2.571, 5.284, 13.301], [-0.412, 11.074, 13.276], [1.536, 5.381, 13.428], [1.554, 9.123, 13.42], [-0.587, 7.254, 13.394], [3.665, 7.244, 13.401], [-4.537, 7.245, 13.5], [3.59, 5.267, 15.277], [-0.523, 5.28, 15.271], [-2.469, 3.403, 15.282], [-0.52, 9.222, 15.262], [1.524, 3.42, 15.348], [-4.536, 5.267, 15.359], [-0.486, 1.433, 15.342], [-2.515, 7.262, 15.35], [1.535, 7.256, 15.36], [1.528, 5.336, 17.267], [-2.523, 9.2, 17.287], [-0.509, 7.265, 17.252], [-0.493, 3.391, 17.285], [-4.546, 7.248, 17.271], [-2.505, 5.303, 17.279], [3.587, 7.244, 17.25], [-0.496, 11.096, 17.281], [1.545, 9.165, 17.276], [1.518, 3.392, 19.222], [-2.532, 7.257, 19.209], [-0.494, 5.336, 19.232], [-0.478, 1.429, 19.219], [-4.542, 5.292, 19.211], [-2.505, 3.371, 19.232], [3.559, 5.314, 19.221], [-0.492, 9.181, 19.249], [1.532, 7.254, 19.193], [-4.543, 7.237, 21.156], [-2.532, 5.325, 21.163], [-0.49, 3.379, 21.17], [-0.487, 11.099, 21.175], [1.55, 9.17, 21.19], [3.564, 7.235, 21.154], [-2.546, 9.191, 21.192], [-0.505, 7.27, 21.166], [1.536, 5.34, 21.161]]}}, {"contact_face": "(110)", "contact_strains_percent": [0.6, -4.1], "area_angstrom2": 52.9, "formula": "Ga48O72Pt43", "electron_barrier_eV": 0.96, "hole_barrier_eV": 3.22, "interface_energy_J_per_m2": 2.09, "k_mesh": [4, 4, 1], "largest_force_eV_per_angstrom": 0.027, "relaxation_settled": true, "thickest_mixed_layer_angstrom": 0.0, "contact_atoms": 43, "contact_atoms_over_3.6_angstrom_from_the_semiconductors": 29, "structure_from_the_learned_potential": {"lattice_angstrom": [[3.038, 5.808, 0.0], [-6.077, 5.808, 0.0], [-1.115, 2.818, 37.583]], "species": ["Pt", "Pt", "Pt", "Pt", "Pt", "Pt", "Pt", "Pt", "Pt", "Pt", "Pt", "Pt", "Pt", "Pt", "O", "O", "O", "O", "O", "Ga", "O", "Ga", "Ga", "Ga", "Ga", "Ga", "O", "O", "O", "O", "O", "O", "Ga", "Ga", "Ga", "Ga", "Ga", "Ga", "O", "O", "O", "O", "O", "O", "O", "O", "O", "O", "O", "O", "Ga", "Ga", "Ga", "Ga", "Ga", "Ga", "O", "O", "O", "O", "O", "O", "Ga", "Ga", "Ga", "Ga", "Ga", "Ga", "O", "O", "O", "O", "O", "O", "O", "O", "O", "O", "O", "O", "Ga", "Ga", "Ga", "Ga", "Ga", "Ga", "O", "O", "O", "O", "O", "O", "Ga", "Ga", "Ga", "Ga", "Ga", "Ga", "O", "O", "O", "O", "O", "O", "O", "O", "O", "O", "O", "O", "Ga", "Ga", "Ga", "Ga", "Ga", "Ga", "O", "O", "O", "O", "O", "O", "Ga", "Ga", "Ga", "Ga", "O", "Ga", "O", "Ga", "O", "O", "O", "O", "Pt", "Pt", "Pt", "Pt", "Pt", "Pt", "Pt", "Pt", "Pt", "Pt", "Pt", "Pt", "Pt", "Pt", "Pt", "Pt", "Pt", "Pt", "Pt", "Pt", "Pt", "Pt", "Pt", "Pt", "Pt", "Pt", "Pt", "Pt", "Pt"], "cartesian_positions_angstrom": [[-2.914, 8.88, -16.067], [-3.528, 4.274, -15.858], [1.285, 6.6, -15.804], [0.64, 2.044, -15.811], [-1.111, 5.422, -15.764], [-5.689, 5.442, -14.526], [-3.193, 6.538, -14.469], [-0.799, 7.677, -14.381], [0.952, 4.363, -14.348], [-1.469, 3.238, -14.3], [-2.967, 8.89, -13.346], [1.37, 6.685, -13.12], [0.788, 1.966, -13.154], [-3.662, 4.251, -13.132], [-1.57, 1.58, -11.048], [-4.629, 7.438, -11.028], [-4.47, 4.284, -11.001], [-1.488, 7.47, -10.946], [-1.518, 4.189, -10.92], [-3.032, 8.736, -10.856], [1.512, 4.22, -10.886], [-3.029, 2.904, -10.773], [-0.008, 3.023, -10.79], [-1.517, 5.844, -10.054], [-4.554, 5.863, -10.029], [1.513, 5.819, -9.987], [-3.037, 5.89, -9.014], [0.012, 0.066, -9.002], [-0.014, 5.872, -8.989], [-3.034, 8.72, -8.932], [-0.013, 2.865, -8.888], [-3.027, 2.903, -8.872], [-1.527, 8.731, -7.853], [1.527, 2.928, -7.864], [-1.515, 2.934, -7.818], [-3.041, 5.753, -7.046], [-3.034, 11.556, -7.037], [-0.002, 5.751, -7.037], [-4.557, 4.541, -7.001], [1.521, 4.542, -7.009], [-1.52, 4.549, -6.978], [-4.551, 7.154, -6.892], [-1.525, 7.152, -6.885], [1.521, 7.145, -6.879], [-3.042, 5.962, -5.06], [0.003, 0.153, -5.06], [0.002, 5.962, -5.058], [-3.038, 8.578, -4.931], [0.0, 2.77, -4.931], [0.0, 8.578, -4.931], [-1.519, 7.369, -4.864], [-4.557, 7.369, -4.864], [-1.519, 1.561, -4.864], [-3.038, 4.38, -4.054], [-3.038, 10.188, -4.054], [0.0, 4.38, -4.054], [-1.519, 4.423, -3.02], [-4.557, 4.423, -3.02], [1.519, 4.423, -3.02], [-1.519, 7.234, -2.931], [-4.557, 7.234, -2.931], [1.519, 7.234, -2.931], [0.0, 7.276, -1.897], [-3.038, 7.276, -1.897], [0.0, 1.469, -1.897], [-1.519, 4.288, -1.087], [-1.519, 10.096, -1.087], [1.519, 4.288, -1.087], [0.0, 3.079, -1.02], [-3.038, 3.079, -1.02], [-3.038, 8.886, -1.02], [0.0, 5.69, -0.913], [-3.038, 5.69, -0.913], [-3.038, 11.498, -0.913], [-1.519, 4.504, 0.913], [-4.557, 4.504, 0.913], [1.519, 4.504, 0.913], [-1.519, 7.116, 1.02], [-4.557, 7.116, 1.02], [1.519, 7.116, 1.02], [0.0, 5.907, 1.087], [-3.038, 5.907, 1.087], [0.0, 0.099, 1.087], [-1.519, 2.918, 1.897], [-1.519, 8.726, 1.897], [1.519, 2.918, 1.897], [0.0, 2.961, 2.931], [-3.038, 2.961, 2.931], [-3.038, 8.769, 2.931], [0.0, 5.772, 3.02], [-3.038, 5.772, 3.02], [-3.038, 11.58, 3.02], [1.519, 5.814, 4.054], [-1.519, 5.814, 4.054], [-4.557, 5.814, 4.054], [0.0, 2.826, 4.864], [0.0, 8.634, 4.864], [-3.038, 8.634, 4.864], [-4.557, 7.424, 4.931], [-1.519, 1.616, 4.931], [-1.519, 7.424, 4.931], [1.523, 4.233, 5.061], [-1.52, 4.233, 5.059], [-1.522, 10.042, 5.061], [0.008, 3.042, 6.886], [-3.039, 3.049, 6.879], [-3.044, 8.848, 6.893], [0.002, 5.644, 6.979], [-3.038, 11.459, 7.005], [-3.04, 5.65, 7.011], [1.521, 4.441, 7.046], [-1.517, 4.443, 7.037], [-4.562, 4.446, 7.037], [-0.003, 7.261, 7.816], [0.01, 1.463, 7.854], [-3.045, 7.265, 7.864], [1.508, 7.29, 8.87], [-1.505, 7.326, 8.887], [-4.56, 7.28, 8.932], [1.519, 4.299, 9.015], [-1.505, 4.322, 8.99], [-1.53, 10.122, 9.002], [-3.031, 4.374, 9.989], [-3.04, 10.137, 10.03], [-0.001, 4.348, 10.056], [1.508, 7.288, 10.771], [-3.03, 5.972, 10.888], [-1.513, 7.171, 10.788], [-2.963, 8.562, 11.034], [-4.569, 7.258, 10.856], [-0.002, 6.004, 10.921], [-0.032, 2.72, 10.946], [2.952, 5.911, 10.994], [0.054, 8.615, 11.052], [2.133, 5.951, 13.142], [-2.894, 3.507, 13.128], [-4.637, 7.12, 13.35], [-2.316, 8.238, 13.16], [-0.063, 6.955, 14.303], [-0.729, 2.519, 14.393], [-4.413, 9.47, 14.476], [-2.482, 5.835, 14.343], [-1.92, 10.567, 14.524], [-0.423, 4.776, 15.768], [1.994, 5.925, 15.868], [-2.819, 3.601, 15.802], [-4.696, 7.126, 16.068], [-2.172, 8.154, 15.807], [-1.919, 10.539, 17.363], [-0.751, 2.517, 17.373], [-2.513, 5.884, 17.328], [-4.385, 9.437, 17.388], [-0.092, 7.064, 17.31], [-4.66, 7.08, 18.838], [-0.438, 4.818, 18.886], [-2.211, 8.2, 18.698], [2.011, 5.936, 18.746], [-2.846, 3.607, 18.792], [-4.341, 9.385, 20.2], [-0.137, 7.134, 20.254], [-1.9, 10.501, 20.217], [-0.731, 2.477, 20.222], [-2.559, 5.955, 20.276]]}, "structure_relaxed_in_r2scan": {"lattice_angstrom": [[3.038, 5.808, 0.0], [-6.077, 5.808, 0.0], [-1.179, 2.772, 37.461]], "species": ["Pt", "Pt", "Pt", "Pt", "Pt", "Pt", "Pt", "Pt", "Pt", "Pt", "Pt", "Pt", "Pt", "Pt", "O", "O", "O", "O", "O", "Ga", "O", "Ga", "Ga", "Ga", "Ga", "Ga", "O", "O", "O", "O", "O", "O", "Ga", "Ga", "Ga", "Ga", "Ga", "Ga", "O", "O", "O", "O", "O", "O", "O", "O", "O", "O", "O", "O", "Ga", "Ga", "Ga", "Ga", "Ga", "Ga", "O", "O", "O", "O", "O", "O", "Ga", "Ga", "Ga", "Ga", "Ga", "Ga", "O", "O", "O", "O", "O", "O", "O", "O", "O", "O", "O", "O", "Ga", "Ga", "Ga", "Ga", "Ga", "Ga", "O", "O", "O", "O", "O", "O", "Ga", "Ga", "Ga", "Ga", "Ga", "Ga", "O", "O", "O", "O", "O", "O", "O", "O", "O", "O", "O", "O", "Ga", "Ga", "Ga", "Ga", "Ga", "Ga", "O", "O", "O", "O", "O", "O", "Ga", "Ga", "Ga", "Ga", "O", "Ga", "O", "Ga", "O", "O", "O", "O", "Pt", "Pt", "Pt", "Pt", "Pt", "Pt", "Pt", "Pt", "Pt", "Pt", "Pt", "Pt", "Pt", "Pt", "Pt", "Pt", "Pt", "Pt", "Pt", "Pt", "Pt", "Pt", "Pt", "Pt", "Pt", "Pt", "Pt", "Pt", "Pt"], "cartesian_positions_angstrom": [[-2.891, 8.905, -16.027], [-3.528, 4.286, -15.856], [1.323, 6.645, -15.799], [0.691, 2.053, -15.841], [-1.102, 5.458, -15.781], [-5.68, 5.469, -14.478], [-3.195, 6.56, -14.451], [-0.801, 7.7, -14.387], [0.928, 4.396, -14.319], [-1.454, 3.244, -14.311], [-2.99, 8.912, -13.334], [1.367, 6.689, -13.133], [0.749, 2.023, -13.148], [-3.652, 4.258, -13.176], [-1.599, 1.565, -11.056], [-4.631, 7.433, -10.989], [-4.452, 4.288, -10.973], [-1.49, 7.482, -10.886], [-1.519, 4.185, -10.878], [-3.026, 8.736, -10.865], [1.518, 4.215, -10.831], [-3.038, 2.918, -10.766], [0.002, 3.028, -10.811], [-1.519, 5.846, -10.037], [-4.556, 5.862, -10.014], [1.508, 5.825, -9.979], [-3.039, 5.885, -8.982], [0.006, 0.068, -8.978], [-0.014, 5.87, -8.96], [-3.032, 8.723, -8.91], [-0.018, 2.864, -8.879], [-3.023, 2.901, -8.848], [-1.527, 8.733, -7.852], [1.523, 2.931, -7.875], [-1.512, 2.938, -7.814], [-3.041, 5.752, -7.042], [-3.036, 11.552, -7.036], [-0.002, 5.748, -7.032], [-4.558, 4.539, -6.974], [1.518, 4.536, -6.981], [-1.52, 4.545, -6.944], [-4.554, 7.156, -6.875], [-1.525, 7.153, -6.863], [1.522, 7.145, -6.858], [-3.043, 5.967, -5.037], [0.003, 0.158, -5.039], [0.002, 5.967, -5.035], [-3.038, 8.578, -4.931], [0.0, 2.77, -4.931], [0.0, 8.578, -4.931], [-1.519, 7.369, -4.864], [-4.557, 7.369, -4.864], [-1.519, 1.561, -4.864], [-3.038, 4.38, -4.054], [-3.038, 10.188, -4.054], [0.0, 4.38, -4.054], [-1.519, 4.423, -3.02], [-4.557, 4.423, -3.02], [1.519, 4.423, -3.02], [-1.519, 7.234, -2.931], [-4.557, 7.234, -2.931], [1.519, 7.234, -2.931], [0.0, 7.276, -1.897], [-3.038, 7.276, -1.897], [0.0, 1.469, -1.897], [-1.519, 4.288, -1.087], [-1.519, 10.096, -1.087], [1.519, 4.288, -1.087], [0.0, 3.079, -1.02], [-3.038, 3.079, -1.02], [-3.038, 8.886, -1.02], [0.0, 5.69, -0.913], [-3.038, 5.69, -0.913], [-3.038, 11.498, -0.913], [-1.519, 4.504, 0.913], [-4.557, 4.504, 0.913], [1.519, 4.504, 0.913], [-1.519, 7.116, 1.02], [-4.557, 7.116, 1.02], [1.519, 7.116, 1.02], [0.0, 5.907, 1.087], [-3.038, 5.907, 1.087], [0.0, 0.099, 1.087], [-1.519, 2.918, 1.897], [-1.519, 8.726, 1.897], [1.519, 2.918, 1.897], [0.0, 2.961, 2.931], [-3.038, 2.961, 2.931], [-3.038, 8.769, 2.931], [0.0, 5.772, 3.02], [-3.038, 5.772, 3.02], [-3.038, 11.58, 3.02], [1.519, 5.814, 4.054], [-1.519, 5.814, 4.054], [-4.557, 5.814, 4.054], [0.0, 2.826, 4.864], [0.0, 8.634, 4.864], [-3.038, 8.634, 4.864], [-4.557, 7.424, 4.931], [-1.519, 1.616, 4.931], [-1.519, 7.424, 4.931], [1.524, 4.227, 5.038], [-1.52, 4.227, 5.036], [-1.521, 10.037, 5.04], [0.007, 3.044, 6.863], [-3.04, 3.052, 6.859], [-3.041, 8.848, 6.875], [0.003, 5.65, 6.946], [-3.037, 11.466, 6.975], [-3.037, 5.659, 6.982], [1.523, 4.444, 7.044], [-1.516, 4.448, 7.033], [-4.56, 4.451, 7.037], [-0.006, 7.259, 7.814], [0.009, 1.465, 7.854], [-3.041, 7.264, 7.876], [1.505, 7.296, 8.849], [-1.499, 7.332, 8.878], [-4.563, 7.282, 8.91], [1.52, 4.313, 8.984], [-1.504, 4.328, 8.962], [-1.524, 10.13, 8.979], [-3.026, 4.372, 9.98], [-3.038, 10.143, 10.015], [0.001, 4.352, 10.038], [1.52, 7.279, 10.767], [-3.036, 5.982, 10.834], [-1.521, 7.171, 10.81], [-2.962, 8.572, 10.992], [-4.569, 7.268, 10.866], [-0.0, 6.015, 10.879], [-0.028, 2.717, 10.887], [2.935, 5.91, 10.974], [0.081, 8.632, 11.058], [2.134, 5.946, 13.18], [-2.884, 3.514, 13.134], [-4.605, 7.1, 13.336], [-2.268, 8.181, 13.151], [-0.062, 6.961, 14.315], [-0.716, 2.505, 14.39], [-4.398, 9.453, 14.454], [-2.444, 5.808, 14.321], [-1.912, 10.543, 14.48], [-0.412, 4.747, 15.785], [2.014, 5.919, 15.86], [-2.838, 3.56, 15.802], [-4.699, 7.108, 16.029], [-2.205, 8.152, 15.842], [-1.928, 10.524, 17.305], [-0.755, 2.482, 17.324], [-2.529, 5.868, 17.28], [-4.385, 9.407, 17.332], [-0.117, 7.057, 17.262], [-4.688, 7.052, 18.802], [-0.44, 4.794, 18.783], [-2.249, 8.185, 18.681], [1.999, 5.926, 18.662], [-2.864, 3.585, 18.732], [-4.381, 9.378, 20.132], [-0.162, 7.111, 20.184], [-1.936, 10.496, 20.14], [-0.762, 2.454, 20.158], [-2.574, 5.921, 20.203]]}}, {"contact_face": "(311)", "contact_strains_percent": [4.2, -1.4], "area_angstrom2": 52.9, "formula": "Ga48O70Pt38", "electron_barrier_eV": 1.27, "hole_barrier_eV": 2.91, "interface_energy_J_per_m2": 2.31, "k_mesh": [6, 4, 1], "largest_force_eV_per_angstrom": 0.073, "relaxation_settled": true, "thickest_mixed_layer_angstrom": 0.0, "contact_atoms": 38, "contact_atoms_over_3.6_angstrom_from_the_semiconductors": 24, "structure_from_the_learned_potential": {"lattice_angstrom": [[0.0, 5.808, 0.0], [-9.115, 0.0, 0.0], [-1.363, -2.826, 35.775]], "species": ["Pt", "Pt", "Pt", "Pt", "Pt", "Pt", "Pt", "Pt", "Pt", "O", "O", "O", "O", "Ga", "Ga", "Ga", "O", "Ga", "Ga", "Ga", "O", "O", "O", "O", "O", "O", "Ga", "Ga", "Ga", "Ga", "Ga", "Ga", "O", "O", "O", "O", "O", "O", "O", "O", "O", "O", "O", "O", "Ga", "Ga", "Ga", "Ga", "Ga", "Ga", "O", "O", "O", "O", "O", "O", "Ga", "Ga", "Ga", "Ga", "Ga", "Ga", "O", "O", "O", "O", "O", "O", "O", "O", "O", "O", "O", "O", "Ga", "Ga", "Ga", "Ga", "Ga", "Ga", "O", "O", "O", "O", "O", "O", "Ga", "Ga", "Ga", "Ga", "Ga", "Ga", "O", "O", "O", "O", "O", "O", "O", "O", "O", "O", "O", "O", "Ga", "Ga", "Ga", "Ga", "Ga", "Ga", "O", "O", "O", "O", "O", "O", "Ga", "Ga", "Ga", "O", "Ga", "Ga", "Ga", "O", "O", "O", "O", "Pt", "Pt", "Pt", "Pt", "Pt", "Pt", "Pt", "Pt", "Pt", "Pt", "Pt", "Pt", "Pt", "Pt", "Pt", "Pt", "Pt", "Pt", "Pt", "Pt", "Pt", "Pt", "Pt", "Pt", "Pt", "Pt", "Pt", "Pt", "Pt"], "cartesian_positions_angstrom": [[-0.754, 2.898, -14.379], [-0.796, 5.708, -14.338], [-5.313, 4.309, -14.334], [-5.375, 1.407, -14.296], [-3.291, 2.889, -13.391], [-3.309, 5.76, -13.334], [-7.729, 4.306, -13.221], [-7.838, 1.284, -13.14], [-1.338, 1.446, -12.154], [-7.464, 1.671, -11.0], [-7.601, 4.236, -10.98], [-4.619, 1.681, -10.932], [-4.615, 4.26, -10.916], [-3.09, 2.994, -10.831], [-0.014, 2.99, -10.77], [-6.023, 2.962, -10.7], [-1.532, 4.152, -10.791], [-1.518, 0.093, -10.166], [-7.599, 0.068, -10.015], [-4.55, 0.079, -10.008], [-0.015, 0.072, -9.024], [-3.001, 0.081, -9.022], [-6.091, 0.055, -8.982], [-3.048, 2.87, -8.899], [-9.087, 2.87, -8.879], [-6.096, 2.929, -8.818], [-1.524, 2.943, -7.87], [-4.543, 2.935, -7.821], [-7.608, 2.939, -7.775], [-3.022, 5.765, -7.068], [-0.016, 5.765, -7.057], [-6.074, 5.748, -7.033], [-1.515, 4.543, -6.99], [-4.541, 4.557, -6.987], [-7.612, 4.561, -6.956], [-1.514, 1.357, -6.888], [-4.557, 1.342, -6.878], [-7.6, 1.337, -6.864], [-3.033, 0.155, -5.063], [-0.008, 0.157, -5.055], [-6.072, 0.154, -5.052], [-3.038, 2.77, -4.931], [0.0, 2.77, -4.931], [-6.076, 2.77, -4.931], [-1.519, 1.561, -4.864], [-7.596, 1.561, -4.864], [-4.557, 1.561, -4.864], [-3.038, 4.38, -4.054], [0.0, 4.38, -4.054], [-6.076, 4.38, -4.054], [-1.519, 4.423, -3.02], [-7.596, 4.423, -3.02], [-4.557, 4.423, -3.02], [-1.519, 1.426, -2.931], [-7.596, 1.426, -2.931], [-4.557, 1.426, -2.931], [0.0, 1.469, -1.897], [-6.076, 1.469, -1.897], [-3.038, 1.469, -1.897], [-1.519, 4.288, -1.087], [-7.596, 4.288, -1.087], [-4.557, 4.288, -1.087], [0.0, 3.079, -1.02], [-6.076, 3.079, -1.02], [-3.038, 3.079, -1.02], [0.0, 5.69, -0.913], [-6.076, 5.69, -0.913], [-3.038, 5.69, -0.913], [-1.519, 4.504, 0.913], [-7.596, 4.504, 0.913], [-4.557, 4.504, 0.913], [-1.519, 1.308, 1.02], [-7.596, 1.308, 1.02], [-4.557, 1.308, 1.02], [0.0, 0.099, 1.087], [-6.076, 0.099, 1.087], [-3.038, 0.099, 1.087], [-1.519, 2.918, 1.897], [-7.596, 2.918, 1.897], [-4.557, 2.918, 1.897], [0.0, 2.961, 2.931], [-6.076, 2.961, 2.931], [-3.038, 2.961, 2.931], [0.0, 5.772, 3.02], [-6.076, 5.772, 3.02], [-3.038, 5.772, 3.02], [-7.596, 0.006, 4.054], [-4.557, 0.006, 4.054], [-1.519, 0.006, 4.054], [0.0, 2.826, 4.864], [-6.076, 2.826, 4.864], [-3.038, 2.826, 4.864], [-7.596, 1.616, 4.931], [-4.557, 1.616, 4.931], [-1.519, 1.616, 4.931], [-7.6, 4.232, 5.062], [-4.561, 4.232, 5.053], [-1.511, 4.23, 5.054], [-3.033, 3.049, 6.865], [-6.076, 3.044, 6.879], [-0.004, 3.029, 6.889], [-3.022, 5.633, 6.96], [-6.093, 5.637, 6.99], [-0.004, 5.652, 6.992], [-4.561, 4.447, 7.033], [-1.504, 4.429, 7.055], [-7.614, 4.431, 7.067], [-3.025, 1.448, 7.778], [-6.09, 1.452, 7.822], [0.006, 1.445, 7.872], [-4.537, 1.458, 8.819], [-1.546, 1.515, 8.882], [-7.584, 1.517, 8.899], [-4.543, 4.33, 8.981], [-7.631, 4.305, 9.022], [-1.501, 4.312, 9.023], [-6.082, 4.308, 10.009], [-3.032, 4.315, 10.013], [-9.113, 4.3, 10.164], [-9.102, 0.238, 10.796], [-4.61, 1.421, 10.702], [-1.51, 1.394, 10.776], [-7.545, 1.396, 10.83], [-6.023, 0.127, 10.915], [-6.014, 2.704, 10.93], [-3.036, 0.142, 10.972], [-3.166, 2.713, 10.999], [-0.176, 2.946, 12.152], [-2.791, 3.164, 13.126], [-2.895, 0.204, 13.218], [-7.319, 4.434, 13.341], [-7.336, 1.505, 13.398], [-5.251, 2.976, 14.296], [-5.313, 0.076, 14.339], [-0.731, 4.504, 14.33], [-0.756, 1.508, 14.392], [-3.244, 4.388, 15.451], [-3.272, 1.496, 15.492], [-7.833, 0.049, 15.608], [-7.851, 2.992, 15.63], [-1.231, 0.051, 16.727], [-1.225, 2.964, 16.749], [-5.781, 1.513, 16.725], [-5.775, 4.406, 16.728], [-8.276, 1.517, 17.93], [-8.286, 4.421, 17.958], [-3.711, 2.934, 17.822], [-3.72, 0.029, 17.847], [-6.219, 2.957, 19.045], [-6.214, 0.04, 19.052], [-1.658, 4.402, 19.033], [-1.65, 1.498, 19.05], [-4.145, 4.379, 20.153], [-4.164, 1.508, 20.166], [-8.717, 0.055, 20.29], [-8.756, 2.969, 20.322]]}, "structure_relaxed_in_r2scan": {"lattice_angstrom": [[0.0, 5.808, 0.0], [-9.115, 0.0, 0.0], [-1.473, -2.803, 35.65]], "species": ["Pt", "Pt", "Pt", "Pt", "Pt", "Pt", "Pt", "Pt", "Pt", "O", "O", "O", "O", "Ga", "Ga", "Ga", "O", "Ga", "Ga", "Ga", "O", "O", "O", "O", "O", "O", "Ga", "Ga", "Ga", "Ga", "Ga", "Ga", "O", "O", "O", "O", "O", "O", "O", "O", "O", "O", "O", "O", "Ga", "Ga", "Ga", "Ga", "Ga", "Ga", "O", "O", "O", "O", "O", "O", "Ga", "Ga", "Ga", "Ga", "Ga", "Ga", "O", "O", "O", "O", "O", "O", "O", "O", "O", "O", "O", "O", "Ga", "Ga", "Ga", "Ga", "Ga", "Ga", "O", "O", "O", "O", "O", "O", "Ga", "Ga", "Ga", "Ga", "Ga", "Ga", "O", "O", "O", "O", "O", "O", "O", "O", "O", "O", "O", "O", "Ga", "Ga", "Ga", "Ga", "Ga", "Ga", "O", "O", "O", "O", "O", "O", "Ga", "Ga", "Ga", "O", "Ga", "Ga", "Ga", "O", "O", "O", "O", "Pt", "Pt", "Pt", "Pt", "Pt", "Pt", "Pt", "Pt", "Pt", "Pt", "Pt", "Pt", "Pt", "Pt", "Pt", "Pt", "Pt", "Pt", "Pt", "Pt", "Pt", "Pt", "Pt", "Pt", "Pt", "Pt", "Pt", "Pt", "Pt"], "cartesian_positions_angstrom": [[-0.74, 2.908, -14.375], [-0.76, 5.704, -14.375], [-5.283, 4.295, -14.348], [-5.351, 1.405, -14.308], [-3.286, 2.874, -13.377], [-3.298, 5.761, -13.399], [-7.721, 4.355, -13.276], [-7.85, 1.317, -13.134], [-1.313, 1.405, -12.18], [-7.446, 1.657, -10.989], [-7.606, 4.222, -10.981], [-4.622, 1.715, -10.87], [-4.632, 4.279, -10.866], [-3.116, 3.022, -10.845], [-0.015, 2.971, -10.788], [-6.034, 2.977, -10.676], [-1.532, 4.125, -10.761], [-1.521, 0.081, -10.156], [-7.603, 0.054, -10.017], [-4.556, 0.101, -9.996], [-0.012, 0.058, -9.011], [-3.006, 0.081, -9.003], [-6.102, 0.06, -8.966], [-3.051, 2.878, -8.889], [-9.083, 2.862, -8.872], [-6.107, 2.937, -8.792], [-1.524, 2.946, -7.882], [-4.543, 2.939, -7.823], [-7.618, 2.941, -7.766], [-3.023, 5.763, -7.067], [-0.017, 5.764, -7.057], [-6.077, 5.747, -7.032], [-1.516, 4.541, -6.978], [-4.545, 4.557, -6.967], [-7.614, 4.56, -6.932], [-1.514, 1.358, -6.878], [-4.56, 1.343, -6.865], [-7.604, 1.335, -6.847], [-3.033, 0.161, -5.043], [-0.011, 0.163, -5.034], [-6.073, 0.161, -5.033], [-3.038, 2.77, -4.931], [0.0, 2.77, -4.931], [-6.076, 2.77, -4.931], [-1.519, 1.561, -4.864], [-7.596, 1.561, -4.864], [-4.557, 1.561, -4.864], [-3.038, 4.38, -4.054], [0.0, 4.38, -4.054], [-6.076, 4.38, -4.054], [-1.519, 4.423, -3.02], [-7.596, 4.423, -3.02], [-4.557, 4.423, -3.02], [-1.519, 1.426, -2.931], [-7.596, 1.426, -2.931], [-4.557, 1.426, -2.931], [0.0, 1.469, -1.897], [-6.076, 1.469, -1.897], [-3.038, 1.469, -1.897], [-1.519, 4.288, -1.087], [-7.596, 4.288, -1.087], [-4.557, 4.288, -1.087], [0.0, 3.079, -1.02], [-6.076, 3.079, -1.02], [-3.038, 3.079, -1.02], [0.0, 5.69, -0.913], [-6.076, 5.69, -0.913], [-3.038, 5.69, -0.913], [-1.519, 4.504, 0.913], [-7.596, 4.504, 0.913], [-4.557, 4.504, 0.913], [-1.519, 1.308, 1.02], [-7.596, 1.308, 1.02], [-4.557, 1.308, 1.02], [0.0, 0.099, 1.087], [-6.076, 0.099, 1.087], [-3.038, 0.099, 1.087], [-1.519, 2.918, 1.897], [-7.596, 2.918, 1.897], [-4.557, 2.918, 1.897], [0.0, 2.961, 2.931], [-6.076, 2.961, 2.931], [-3.038, 2.961, 2.931], [0.0, 5.772, 3.02], [-6.076, 5.772, 3.02], [-3.038, 5.772, 3.02], [-7.596, 0.006, 4.054], [-4.557, 0.006, 4.054], [-1.519, 0.006, 4.054], [0.0, 2.826, 4.864], [-6.076, 2.826, 4.864], [-3.038, 2.826, 4.864], [-7.596, 1.616, 4.931], [-4.557, 1.616, 4.931], [-1.519, 1.616, 4.931], [-7.599, 4.226, 5.044], [-4.56, 4.226, 5.034], [-1.507, 4.223, 5.035], [-3.027, 3.05, 6.849], [-6.071, 3.043, 6.867], [-0.003, 3.028, 6.879], [-3.015, 5.634, 6.936], [-6.084, 5.637, 6.971], [-0.0, 5.653, 6.982], [-4.553, 4.447, 7.034], [-1.499, 4.429, 7.06], [-7.607, 4.431, 7.069], [-3.01, 1.446, 7.771], [-6.086, 1.448, 7.827], [0.009, 1.441, 7.886], [-4.522, 1.45, 8.796], [-1.545, 1.524, 8.877], [-7.579, 1.509, 8.892], [-4.527, 4.326, 8.969], [-7.623, 4.304, 9.006], [-1.502, 4.326, 9.016], [-6.073, 4.286, 9.999], [-3.026, 4.333, 10.022], [-9.107, 4.303, 10.161], [-9.097, 0.259, 10.768], [-4.593, 1.408, 10.68], [-1.498, 1.415, 10.794], [-7.514, 1.365, 10.849], [-5.997, 0.107, 10.87], [-6.005, 2.672, 10.873], [-3.023, 0.164, 10.987], [-3.179, 2.73, 10.995], [-0.181, 2.974, 12.184], [-2.754, 3.06, 13.137], [-2.878, 0.023, 13.286], [-7.304, 4.423, 13.405], [-7.316, 1.506, 13.385], [-5.248, 2.973, 14.319], [-5.318, 0.083, 14.356], [-0.725, 4.481, 14.384], [-0.744, 1.472, 14.385], [-3.262, 4.398, 15.473], [-3.285, 1.516, 15.478], [-7.859, 0.065, 15.607], [-7.875, 2.986, 15.622], [-1.264, 0.06, 16.705], [-1.248, 2.972, 16.692], [-5.818, 1.519, 16.682], [-5.811, 4.416, 16.676], [-8.307, 1.521, 17.875], [-8.32, 4.429, 17.917], [-3.744, 2.955, 17.742], [-3.757, 0.054, 17.786], [-6.254, 2.967, 18.986], [-6.246, 0.056, 18.979], [-1.702, 4.411, 18.967], [-1.686, 1.516, 18.954], [-4.19, 4.397, 20.039], [-4.206, 1.51, 20.051], [-8.784, 0.06, 20.181], [-8.806, 2.986, 20.187]]}}], "notes_on_the_results": {"known_limit": "This design's search didn't favour stoichiometric faces.", "notes": ["the chemical potentials given are in the middle of the range that the two crystals allow; the search could add or remove atoms at those, as if from a reservoir, and the interface energy includes what that gained; had the two crystals been their only source, with pure elements left over, the same cells would give about 2.3 J/m², or less if those elements reacted in turn", "the valence edge is the highest level on the k-mesh, without spin–orbit coupling, so the gap and the hole barrier may be a little over this method's converged values"]}, "run_times": ["structure search with the learned potential PET-MAD, 6 runs (113 to 223 atoms): 459 to 994 s each on 16 vCPUs (AMD EPYC, Intel Xeon).", "r²SCAN relaxation, 4 runs (156 to 223 atoms): 190 to 1,503 s each on 16 vCPUs (AMD EPYC, Intel Xeon).", "r²SCAN single point (168 atoms): 1,757 s on 16 vCPUs (AMD EPYC).", "r²SCAN single point (223 atoms): 241 s on 60 vCPUs (AMD EPYC).", "r²SCAN single point, 2 runs (156 to 163 atoms): 206 to 319 s each on 16 vCPUs (AMD EPYC)."]}